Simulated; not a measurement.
{"formula": "C14H11NO2", "space_group": "P-1", "property": "band gap under pressure", "method": {"name": "r²SCAN+rVV10, from cells of slightly less and more volume with the shape and atoms relaxed, at 0 K", "program": "dft", "known_error": "In our tests of r²SCAN on nine mostly stiff crystals without moments, the gap's dE/d ln V was on average 1.0 eV from the measured one and its dE/dP 7 meV per GPa, though a soft crystal's error per GPa can be many times that."}, "notes": ["Its molecules, chains or layers are only weakly bound to one another, so the modulus, and any slope per GPa, is rough.", "The remaining notes are on the crystal's structure and ground state.", "In a crystal of molecules, the gap in r²SCAN+rVV10 was typically 35 to 45% narrower than by G₀W₀ in our tests."], "values": {"gap_slope_with_pressure_meV_per_GPa": -98.0, "gap_slope_with_log_volume_eV": 1.3, "least_direct_gap_slope_with_log_volume_eV": 1.42, "hydrostatic_bulk_modulus_GPa": 13.3}, "structure": {"cell": {"a": 5.248, "b": 9.162, "c": 10.655, "alpha": 74.97, "beta": 84.68, "gamma": 82.46}, "sites": [["C", "2i", 0.0103, 0.1499, 0.0748], ["C", "2i", 0.037, 0.7088, 0.8773], ["C", "2i", 0.0735, 0.3495, 0.708], ["C", "2i", 0.0885, 0.8031, 0.4577], ["C", "2i", 0.0986, 0.4605, 0.7776], ["C", "2i", 0.1012, 0.424, 0.2585], ["C", "2i", 0.1291, 0.1377, 0.6132], ["C", "2i", 0.1367, 0.2943, 0.2106], ["C", "2i", 0.1436, 0.5936, 0.3649], ["C", "2i", 0.212, 0.2122, 0.6974], ["C", "2i", 0.231, 0.6667, 0.4477], ["C", "2i", 0.2729, 0.0758, 0.1283], ["C", "2i", 0.2778, 0.4679, 0.8673], ["C", "2i", 0.3199, 0.1514, 0.2374], ["H", "2i", 0.0117, 0.1753, 0.9686], ["H", "2i", 0.1432, 0.9231, 0.8866], ["H", "2i", 0.1472, 0.8627, 0.5238], ["H", "2i", 0.2371, 0.0321, 0.602], ["H", "2i", 0.2761, 0.9527, 0.1634], ["H", "2i", 0.2749, 0.0793, 0.3343], ["H", "2i", 0.3529, 0.6073, 0.9834], ["H", "2i", 0.3815, 0.1679, 0.7517], ["H", "2i", 0.3986, 0.6212, 0.5033], ["H", "2i", 0.4223, 0.1006, 0.05], ["H", "2i", 0.5199, 0.1739, 0.2352], ["O", "2i", 0.25, 0.4551, 0.3443], ["O", "2i", 0.462, 0.3693, 0.9047], ["N", "2i", 0.2314, 0.5975, 0.9142]], "relaxed_in": "r²SCAN+rVV10", "starting_structure": "a measured one from the Crystallography Open Database"}, "ground_state": {"method": "r²SCAN+rVV10", "program": "dft", "energy_above_hull_meV_per_atom": 167, "band_gap_eV": 2.77, "magnetic_order": "none"}, "notes_on_the_results": {"notes": ["With 2% less and more volume (steps of 0.02 in ln V), and the shape and atoms relaxed, the pressure changes by +0.29 and −0.24 GPa, which is a bulk modulus of 13.3 GPa. Each 1% of volume changes a by 0.34%, b by 0.38% and c by 0.20%, and the angles too.", "The r²SCAN+rVV10 gap changes by −26 meV when squeezed and by +26 meV when stretched, so dE/d ln V is 1.30 eV and dE/dP is −98.0 meV per GPa.", "The least direct gap changes by −29 meV when squeezed and by +28 meV when stretched, so its dE/d ln V is 1.42 eV and its dE/dP is −107.0 meV per GPa.", "The remaining notes are on the crystal's structure and ground state.", "Its volume ends 7% smaller than in the measured structure from which it began. The calculation leaves out thermal and zero-point expansion."]}, "run_times": {"this_property": ["r²SCAN+rVV10 relaxation in a fixed cell, 11 runs (56 atoms, 84 k-points): from 26 s (1 step) to 2.4 min (10 steps) on 16 vCPUs (Intel Xeon), summing to 17 min.", "r²SCAN+rVV10 single point with band energies, 3 runs (56 atoms, 24 k-points, bands at 41 k-points): 22 to 30 s each on 16 vCPUs (Intel Xeon), summing to 77 s.", "Together these used 4.8 vCPU-hours."]}}